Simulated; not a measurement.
{"formula": "V5Si3", "space_group": "I4/mcm", "property": "relaxed structure and ground state", "method": {"name": "LDA", "program": "dft", "in_general": "The crystal is relaxed with density functional theory in a plane-wave PAW code, using LDA, the local density approximation, with spin. DFT starts from a learned potential's guess (PET-MAD or PET-OMat) where that lies near the starting structure, and from the starting structure too where the guess goes far. A few collinear magnetic orders are tried wherever a moment survives, and the relaxation keeps the starting symmetry unless such an order lowers it. All this is at 0 K, for perfectly ordered crystals, without zero-point energy, spin–orbit coupling, a Hubbard U or long-range dispersion forces.", "caveats": ["Its PAW files were made for PBE, and in tests two programs' LDA formation energies typically differed by 0.01 eV per atom, and by 0.02 in oxides."]}, "values": {"volume_Å3_per_atom": 12.36, "density_g_per_cm3": 5.69, "formation_energy_eV_per_atom": -0.632, "band_gap_eV": 0.0, "magnetic_order": "none"}, "structure": {"cell": {"a": 9.236, "c": 4.635}, "sites": [["V", "4b", 0, 0.5, 0.25], ["V", "16k", 0.0748, 0.225, 0], ["Si", "4a", 0, 0, 0.25], ["Si", "8h", 0.166, 0.666, 0]], "relaxed_in": "LDA", "starting_structure": "a measured one from the Crystallography Open Database", "before_relaxation": {"space_group": "I4/mcm", "cell": {"a": 9.429, "c": 4.756}, "sites": [["V", "4b", 0, 0.5, 0.25], ["V", "16k", 0.074, 0.223, 0], ["Si", "4a", 0, 0, 0.25], ["Si", "8h", 0.17, 0.67, 0]]}}, "measured": ["Measured at an unlisted temperature: a = 9.429 Å and c = 4.756 Å (Acta Chemica Scandinavica 9, 1107, 1955; COD 1539602). The relaxed volume is 6.5% smaller. In the measured cell, the relaxed fractional coordinates put every atom within 0.06 Å of its measured place."], "notes_on_the_results": {"notes": ["Relaxed V₅Si₃: space group I4/mcm, 16 atoms in the primitive cell, 12.36 Å³ per atom, 5.69 g/cm³", "Neighbours: V1 has 10 V (2 at 2.32 and 8 at 2.88 Å) and 4 Si at 2.46 Å. V2 has 6 Si at 2.44 to 2.66 Å and 9 V at 2.62 to 3.10 Å. Si1 has 2 Si at 2.32 Å and 8 V at 2.48 Å. Si2 has 10 V (2 at 2.44, 4 at 2.46 and 4 at 2.66 Å).", "Formation energy: −0.632 eV per atom, from bcc V (space group Im-3m) and Si (space group Fd-3m).", "Magnetism: no moments. No lower state came from starting with parallel or opposed spins.", "Band gap (LDA): none, so it is a metal. The density of states at the Fermi level, averaged over about 0.1 eV, is 0.63 per eV per atom."]}, "run_times": {"this_calculation": ["LDA single point, 16 runs: from 5 s (16 atoms, 160 k-points, light settings) to 50 s (32 atoms, 80 k-points, spin-polarised, light settings) on 4 vCPUs, summing to 4.5 min.", "LDA relaxation (16 atoms, 180 k-points, 5 steps): 11 s on 4 vCPUs (AMD EPYC).", "LDA single point with band energies (16 atoms, 320 k-points, bands at 129 k-points): 8 s on 16 vCPUs (AMD EPYC).", "Together these used 21 vCPU-minutes."]}}